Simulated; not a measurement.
{"formula": "CuAlTeSe", "space_group": "I2_12_12_1", "property": "Seebeck coefficient against doping and temperature", "of": {"carriers": "holes"}, "method": {"name": "Boltzmann equation at a constant relaxation time, on r²SCAN's bands with spin–orbit coupling", "program": "The DFT code and BoltzTraP2 26.3.1", "known_error": "In our only tests with gaps over 1 eV in r²SCAN, on three oxides and TiCoSb, whose gaps reach 2.2 eV, it fell short of all 14 measured coefficients, typically by a third."}, "notes": ["BoltzTraP2 interpolated the bands from 167 k-points that symmetry leaves distinct, and misses further points near the edges by about 2 meV.", "Each mass is that of one parabolic band with as many holes and the same conductivity or Seebeck coefficient.", "The values without an axis are for grains of all orientations side by side.", "While one sign of carrier conducts, the coefficient depends on how the relaxation time changes with energy, and not on its length. The second set of values has scattering in proportion to the density of states, which in doped crystals missed measurements by more, nearly always falling short, and sometimes had the wrong sign.", "Doping only moves the Fermi level in the static crystal's bands, which is crude at 10²¹ per cm³. Phonon drag and polarons are left out, and whether the crystal can be so doped or so heated isn't calculated.", "The remaining notes are on the crystal's structure and ground state.", "r²SCAN puts Cu's and Ag's filled d levels too high, so such a compound's gap is typically 0.6 to 1.1 eV too narrow, and can close.", "With spin–orbit coupling a gap in r²SCAN is usually too narrow, so it needn't be nearer the real one than the gap without."], "caution": "Some of these results are doubtful; see the notes after them.", "structure": {"cell": {"a": 5.835, "b": 5.831, "c": 11.495}, "sites": [["Cu", "4c", 0, 0.25, 0.1362], ["Al", "4c", 0, 0.25, 0.6341], ["Te", "4b", 0.25, 0.0091, 0], ["Se", "4a", 0.7447, 0, 0.25]], "relaxed_in": "r²SCAN", "starting_structure": "a calculated one from the Open Quantum Materials Database"}, "values": {"net_doping_per_cm3": [1e+18, 1e+19, 1e+20, 1e+21], "seebeck_coefficient_microvolt_per_K": {"300 K": [497, 307, 148, 75], "600 K": [641, 444, 261, 131], "900 K": [711, 528, 335, 170]}, "seebeck_coefficient_with_scattering_by_density_of_states_microvolt_per_K": {"300 K": [376, 194, 74, 0], "600 K": [516, 321, 147, 30], "900 K": [377, 400, 213, 66]}, "seebeck_coefficient_by_axis_microvolt_per_K": {"a": {"300 K": [505, 313, 149, 84], "600 K": [650, 453, 269, 140], "900 K": [720, 537, 344, 176]}, "b": {"300 K": [485, 298, 147, 78], "600 K": [641, 445, 263, 137], "900 K": [717, 533, 341, 177]}, "c": {"300 K": [502, 311, 148, 61], "600 K": [633, 436, 250, 114], "900 K": [696, 513, 320, 154]}}, "conductivity_over_relaxation_time_1e18_per_ohm_m_s": {"300 K": [0.036, 0.35, 3.3, 25], "600 K": [0.029, 0.29, 2.8, 23], "900 K": [0.024, 0.24, 2.4, 20]}, "conductivity_over_relaxation_time_by_axis_1e18_per_ohm_m_s": {"a": {"300 K": [0.032, 0.31, 3.0, 24], "600 K": [0.028, 0.27, 2.7, 23], "900 K": [0.024, 0.24, 2.3, 21]}, "b": {"300 K": [0.039, 0.38, 3.3, 26], "600 K": [0.031, 0.3, 2.9, 24], "900 K": [0.026, 0.25, 2.5, 22]}, "c": {"300 K": [0.037, 0.36, 3.4, 24], "600 K": [0.03, 0.3, 2.9, 21], "900 K": [0.024, 0.23, 2.3, 18]}}, "undoped_seebeck_coefficient_microvolt_per_K": {"600 K": -604, "900 K": -410}, "undoped_seebeck_coefficient_with_scattering_by_density_of_states_microvolt_per_K": {"600 K": -930, "900 K": -618}, "undoped_seebeck_coefficient_by_axis_microvolt_per_K": {"a": {"600 K": -621, "900 K": -412}, "b": {"600 K": -594, "900 K": -399}, "c": {"600 K": -600, "900 K": -419}}, "undoped_conductivity_over_relaxation_time_1e18_per_ohm_m_s": {"600 K": 7.8e-05, "900 K": 0.0059}, "undoped_conductivity_over_relaxation_time_by_axis_1e18_per_ohm_m_s": {"a": {"600 K": 7.5e-05, "900 K": 0.0058}, "b": {"600 K": 7.8e-05, "900 K": 0.006}, "c": {"600 K": 8e-05, "900 K": 0.0059}}, "undoped_carriers_of_each_sign_per_cm3": {"600 K": 490000000000000.0, "900 K": 4.2e+16}, "fermi_level_below_the_valence_band_top_eV": {"300 K": [-0.07, -0.01, 0.07, 0.23], "600 K": [-0.23, -0.11, 0.02, 0.2], "900 K": [-0.42, -0.24, -0.06, 0.16]}, "conductivity_mass_in_electron_masses": {"300 K": [0.79, 0.8, 0.87, 1.1], "600 K": [0.96, 0.96, 1.0, 1.2], "900 K": [1.2, 1.2, 1.2, 1.4]}, "seebeck_mass_in_electron_masses": {"300 K": [1.0, 1.1, 1.3, 2.6], "600 K": [1.6, 1.6, 1.7, 2.5], "900 K": [2.0, 2.0, 2.1, 2.4]}, "highest_power_factor_over_relaxation_time_1e10_W_per_m_K2_s": {"300 K": 14, "600 K": 39, "900 K": 58}, "doping_at_that_power_factor_per_cm3": {"300 K": 1e+21, "600 K": 1e+21, "900 K": 1e+21}, "seebeck_coefficient_at_that_power_factor_microvolt_per_K": {"300 K": 75, "600 K": 131, "900 K": 170}, "with_a_coefficient_of_at_least_100_microvolt_per_K": {"highest_power_factor_over_relaxation_time_1e10_W_per_m_K2_s": {"300 K": 8.1}, "doping_at_that_power_factor_per_cm3": {"300 K": 3e+20}, "seebeck_coefficient_at_that_power_factor_microvolt_per_K": {"300 K": 100}}, "gap_of_these_bands_eV": 1.11}, "ground_state": {"method": "r²SCAN", "program": "dft", "energy_above_hull_meV_per_atom": 26, "magnetic_order": "none"}, "notes_on_the_results": {"notes": ["The undoped crystal's own electrons and holes change the coefficient by 10 μV/K or more up to 10¹⁸ per cm³ at 900 K, and the second set's often at heavier doping and lower temperature too. Those values hang on the gap, and on giving electrons and holes the same relaxation time. r²SCAN usually makes a gap too narrow. HSE06 gives these bands a gap of 1.70 eV.", "The bands have a gap of 1.11 eV, against a gap of 1.21 eV without spin–orbit coupling.", "Within 0.3 eV of their top, the valence bands have maxima at Γ (one valley), at Γ (one valley, 0.04 eV lower) and at the zone-boundary point k = (0.5, 0.5, 0) (2 valleys, in one spin–orbit branch, 0.25 eV lower). Here k is in the reciprocal axes of the conventional cell. Valleys with a barrier of under 15 meV between them count as one. Where the coupling parts the spins, a valley that is named for a point may lie beside it.", "The undoped values hang on the gap, and the coefficient above all on the assumption that electrons and holes have the same relaxation time. At 600 and 900 K they hold only for a perfect crystal, since a real one's defects can outnumber so few carriers. At 600 K the coefficient can be tens of μV/K off, since the sums count no state over 18 kT from the Fermi level. At 300 K the gap is too wide for the sums to give them.", "The highest power factor is sought among the dopings of 10¹⁷ to 10²¹ per cm³ that give the coefficient the carriers' own sign, and leave the Fermi level within 0.5 eV of the gap. At 300, 600 and 900 K it is still rising at one of those limits. At 300 K its coefficient is under 100 μV/K in size, so the carriers' own conduction of heat would leave a poor thermoelectric."]}, "run_times": {"this_property": ["r²SCAN+SOC single point with band energies, 3 runs (8 atoms, 48 k-points): from 18 s (bands at 45 k-points) to 29 s (bands at 102 k-points) on 16 vCPUs (AMD EPYC), summing to 66 s.", "r²SCAN+SOC single point with band energies (8 atoms, 48 k-points, bands at 4 k-points): 33 s on 4 vCPUs (Intel Xeon).", "BoltzTraP2, band interpolation and Boltzmann transport (8 atoms, 14 bands, 167 irreducible k-points): 13 s on 4 vCPUs (Intel Xeon).", "BoltzTraP2, band interpolation and search for valleys (8 atoms, 14 bands, 167 irreducible k-points): 9 s on 4 vCPUs (Intel Xeon).", "Together these used 21 vCPU-minutes."]}}